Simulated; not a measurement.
{"formula": "MnPd2Zn", "space_group": "Pmmm", "property": "magnetic ground state among collinear orders", "method": {"name": "r²SCAN", "program": "dft", "known_error": "On metals of V to Ni other than oxides and halides in our tests, it told rightly whether a magnet has a net moment or is an antiferromagnet in 82 of 96, made strong magnets' net moments 14% too large on average, and gave moments to 13 of 22 that have no magnetic order. Its competing phases and elements may have used any of our builds. Put on one zero, their energies agreed within 0.13 meV per atom in nine of ten, but about one magnetic run in fifty ended in another state."}, "notes": ["The moments are spins alone, and a site's is that within a sphere whose radius is about 0.4 of its atom's shortest bond.", "Plain r²SCAN's moments in the antiferromagnetic metals that we tested were about right where the measured ones are large, but 1 to 2 μB too high where those are about 2 μB or less. Plain r²SCAN also gives moments, small or large, to many metals that have no magnetic order."], "caution": "Some of these results are doubtful; see the notes after them.", "values": {"magnetic_order": "antiferromagnetic", "kind_of_order_is_decided_in_this_method": true, "net_moment_μB_per_formula_unit": 0.0, "site_moments_μB": {"Mn": [4.11, -4.11]}, "list_of_orders_from_another_structure_or_filling": [{"order": "parallel spins", "energy_meV_per_magnetic_atom": 0}, {"order": "the ground state's order (spins opposed in half of the Mn–Mn pairs at 3.15 Å, all at 4.45 Å and none at 5.84 Å)", "energy_meV_per_magnetic_atom": 0.2}, {"order": "spins opposed in none of the Mn–Mn pairs at 3.15 Å, none at 4.45 Å and all at 5.84 Å", "energy_meV_per_magnetic_atom": 16.3}, {"order": "spins opposed in half of the Mn–Mn pairs at 3.15 Å, half at 4.45 Å and none at 5.84 Å", "energy_meV_per_magnetic_atom": 30}, {"order": "spins opposed in all of the Mn–Mn pairs at 3.15 Å, none at 4.45 Å and none at 5.84 Å", "energy_meV_per_magnetic_atom": 39}]}, "structure": {"cell": {"a": 2.873, "b": 3.472, "c": 5.756}, "sites": [["Mn", "1a", 0, 0, 0], ["Pd", "2t", 0.5, 0.5, 0.2534], ["Zn", "1c", 0, 0, 0.5]], "relaxed_in": "r²SCAN", "starting_structure": "a calculated one from the Alexandria database"}, "ground_state": {"method": "r²SCAN", "program": "dft", "energy_above_hull_meV_per_atom": 8}, "notes_on_the_results": {"notes": ["By their coarse meshes of k-points, the list's energies can be several meV off.", "The runs in the list of orders had another structure, spin state or filling of the orbitals than the ground state, so their energies don't measure the coupling of its spins.", "The crystal's relaxation began in space group P4/mmm with 4 atoms in the primitive cell, and didn't keep that symmetry.", "Spins are opposed in all of the Mn–Mn pairs at 2.87 Å and in none at 3.47 Å. The spins form alternating (100) layers, 2.9 Å apart.", "This is the lowest state found from seven collinear starts. The list's distances and energies, per Mn, are from rougher runs with fewer k-points, on the structure to which parallel spins first relaxed. With the two compared states relaxed and with the full k-points, this state lies 73 meV per Mn below parallel spins. The list leaves out further states, from +32 up.", "This order ends lower than in the list, after a relaxation that strains the crystal by up to 9.9%.", "Parallel spins gain 28 meV per Mn by a distortion that changes the crystal's symmetry, to which an opposed order led, and the comparison allows for that."]}}